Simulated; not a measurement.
{"formula": "Sc2MgAg", "space_group": "P4/mmm", "property": "orbital make-up of the electronic states", "method": {"name": "r²SCAN, with Löwdin's projections of the states", "program": "our DFT code", "known_error": "In our tests on 61 crystals, our DFT code and VASP agreed within 0.05 eV on a centre and 1 point on a share nine times in ten, but another choice of orbitals often changes a share by 10 to 60% of itself, and typically moves a centre by 0.1 eV, or by 0.3 for an early metal's d and 0.7 for a metal's p."}, "notes": ["Our DFT code projects the states on free atoms' orbitals, made orthogonal by Löwdin's method, and our own script averages over energy, so counts and shares are approximate.", "A shell's centre is the mean energy of the middle 80% of its filled states, over all its element's atoms, and its marks are the means around their 10% and 90% points. Its count includes its share of the bonds, so a formally empty shell has one too.", "Energies are from the Fermi level, and states are counted down to −12 eV, or −17 for Sc 3d. A shell may have gaps between its marks, so its centre is a mean and needn't be a level. Weight in a distant band can pull a mark far out, and the centre too.", "Densities of states are of both spins, and are converged to about 5%, except beside narrow peaks and in dips. Those at the Fermi level are averaged over about 0.1 eV, so beside a steep edge they take in its tail.", "The rest of the states lies in shells that aren't named, such as most elements' outer s, or in no orbital, as between the atoms. Most metals' empty p shells aren't projected on, so their neighbours' counts and shares take in part of that weight.", "The d shell of Sc is wide enough to take in part of the neighbours' states, so its weight in the filled states and at the Fermi level can be too high."], "caution": "The crystal's structure or ground state is in some doubt; see the notes after the results.", "structure": {"cell": {"a": 4.883, "c": 3.546}, "sites": [["Sc", "2e", 0, 0.5, 0.5], ["Mg", "1a", 0, 0, 0], ["Ag", "1c", 0.5, 0.5, 0]], "relaxed_in": "r²SCAN", "starting_structure": "a calculated one from the Alexandria database"}, "values": {"filled_shells": {"Sc 3d": {"electrons_per_atom": 2.0, "centre_eV": -1.26, "lower_mark_eV": -3.9, "upper_mark_eV": -0.2}, "Ag 4d": {"electrons_per_atom": 9.7, "centre_eV": -5.13, "lower_mark_eV": -5.4, "upper_mark_eV": -4.7}}, "states_at_the_fermi_level_per_eV_per_atom": 0.42, "mean_states_per_eV_per_atom_in_ranges_from_the_fermi_level": {"−1.5 to 0 eV": 0.7, "−0.3 to 0 eV": 0.71, "0 to 0.3 eV": 0.59, "0 to 1.5 eV": 1.07}, "shares_at_the_fermi_level_percent": {"Sc 3d": 67, "Ag 4d": 3, "the rest": 30}, "states_at_the_fermi_level_per_eV_per_atom_of_its_element": {"Sc 3d": 0.56, "Ag 4d": 0.049}}, "ground_state": {"method": "r²SCAN", "program": "our DFT code", "energy_above_hull_meV_per_atom": 19, "magnetic_order": "none"}, "notes_on_the_results": {"notes": ["Within 1.5 eV of the Fermi level the density of states, per eV and atom and averaged over about 0.1 eV, is highest (1.92) at +0.40 eV. It stays above half of that from +0.23 to +0.62 eV. Within 1.5 eV of the Fermi level it is lowest (0.35) at the lower end of that range.", "The remaining notes are on the crystal's structure and ground state.", "Another structure of this formula, one from Alexandria in space group P4/mmm too but with its atoms arranged differently, lies 8 meV per atom below the crystal."]}, "run_times": {"this_property": ["Our DFT code, r²SCAN single point with density of states (4 atoms, 490 k-points, 3,724-point k-mesh for the density of states): 18 s on 4 vCPUs (AMD EPYC)."]}}